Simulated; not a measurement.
{"formula": "Au2InBi", "space_group": "Pm", "property": "band gap", "method": {"name": "HSE06, without phonons or spin–orbit coupling, but for the values that name the coupling", "program": "dft", "known_error": "In our tests HSE06 closed several narrow gaps, of up to 0.3 eV, and an optical one of 0.75 eV. A zero can also be false where the real crystal has a lower symmetry."}, "caution": "The crystal's structure or ground state is in some doubt; see the notes after the results.", "structure": {"cell": {"a": 4.26, "b": 3.934, "c": 5.726, "beta": 105.59}, "sites": [["Au", "1a", 0, 0, 0], ["Au", "1b", 0.2973, 0.5, 0.3728], ["In", "1a", 0.8245, 0, 0.4739], ["Bi", "1b", 0.4723, 0.5, 0.8927]], "relaxed_in": "r²SCAN", "starting_structure": "a calculated one from the Alexandria database"}, "values": {"band_gap_eV": 0.0, "band_gap_with_spin_orbit_eV": 0.0}, "ground_state": {"method": "r²SCAN", "program": "dft", "energy_above_hull_meV_per_atom": 46, "band_gap_eV": 0.0, "band_gap_with_spin_orbit_eV": 0.0, "magnetic_order": "none"}, "notes_on_the_results": {"notes": ["When HSE06 is made self-consistent with spin–orbit coupling, there is still no gap.", "The remaining notes are on the crystal's structure and ground state.", "The crystal's relaxation moved far from the starting structure.", "The crystal lies 46 meV per atom above another structure of this formula, one built by analogy with a form of Au₂SnBi, in space group Pmmn."]}, "run_times": {"this_property": ["HSE06 single point with band energies (4 atoms, 180 k-points, bands at 13 k-points): 3.4 min on 16 vCPUs (Intel Xeon Platinum 8259CL).", "r²SCAN+SOC single point with band energies (4 atoms, 280 k-points, with a search for the band edges over many further k-points): 38 s on 16 vCPUs (Intel Xeon).", "HSE06+SOC single point with band energies (4 atoms, 180 k-points, bands at 3 k-points): 2.1 min on 16 vCPUs (AMD EPYC).", "Together these used 98 vCPU-minutes."]}}